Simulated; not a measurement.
{"formula": "SnO", "space_group": "Pmn2_1", "property": "point defect", "of": {"defect": "Sn vacancy"}, "method": {"name": "r²SCAN+rVV10 supercell at one k-point, searched from several starting structures in PBEsol, corrected for its size, and set against HSE06's band edges", "program": "VASP 6.6.1, with our DFT code for the band edges and the permittivity, and pydefect 0.10.1 for the correction"}, "notes": ["Charges from +4 to −2 were calculated, in a supercell of 48 atoms whose images lie 9.9 Å apart. There, at one mean-value k-point, away from Γ, VASP relaxed 27 defect structures with PBEsol, and then, with r²SCAN+rVV10, the best at each charge that the defect held. A relaxation stops, often at its first step in the second functional, once it is predicted to gain under 4 meV more in the first or 8 meV in the second, and that gain is counted. One that runs out of steps may have up to 50 meV left. The size correction (after Kumagai and Oba) uses a static permittivity of 9.5 to 13.9 by axis.", "Only the nearest neighbours are listed, so longer bonds may be left out.", "The remaining notes are on the crystal's structure and ground state.", "A real form can lie above another if it is made at high pressure or temperature. DFT can also misrank two forms, as r²SCAN puts rutile above anatase, and hcp Co above bcc.", "The gap in r²SCAN+rVV10 is typically 20 to 30% too narrow, by our tests."], "caution": "Some of these results are doubtful; see the notes after them.", "structure": {"cell": {"a": 3.303, "b": 5.757, "c": 4.001}, "sites": [["Sn", "2a", 0, 0.2295, 0], ["O", "2a", 0, 0.8936, 0.2156]], "relaxed_in": "r²SCAN+rVV10", "starting_structure": "a calculated one from the Materials Project"}, "values": {"stable_charges": null, "transition_levels": null, "formation_energy_with_fermi_level_at_valence_band_top_eV": null, "formation_energy_with_fermi_level_in_mid_gap_eV": null}, "ground_state": {"method": "r²SCAN+rVV10", "program": "our DFT code", "energy_above_hull_meV_per_atom": 130, "magnetic_order": "none"}, "notes_on_the_results": {"notes": ["The band edges are HSE06's, by our DFT code, 2.1 eV apart. Aligned by the mean electrostatic potential, HSE06's valence-band top lies 0.27 eV below r²SCAN+rVV10's, and its conduction-band bottom 0.16 eV above r²SCAN+rVV10's, whose gap is 1.65 eV with the supercell's settings. These values leave out spin–orbit coupling, which narrows the ground state's gap by 0.08 eV. Unless it is said below, a deep level stays put while those edges move, so its depth changes by that edge's shift.", "The defect's levels aren't settled, since at a charge of +2 the whole cell rearranged. Started from the same rearrangement, the perfect supercell gains nothing that matters in PBEsol, so the rearrangement is the defect's own, and reaches too far for this cell.", "The study goes on without counting those runs of the defect, so none of the numbers below is settled. As the Fermi level rises through the gap, the defect's charge goes from 0 to −2. (0/−2) lies 0.81 eV above the valence-band top and 1.27 eV below the conduction-band bottom. It takes more than one electron at once (negative U), and there the charge −1 lies 0.14 eV higher with its hole self-trapped (and its self-interaction taken out).", "At a charge of −2, its 3 nearest O (at first 2.12 Å away) move by 0.1 to 0.5 Å outwards. At a charge of 0, one O atom nearby moves 1.8 Å, and then has 2 Sn at 1.93 to 2.12 Å, while 2 other O atoms move 1.0 Å.", "Formation energy, not settled: 2.14 eV with the Fermi level in mid-gap (2.61 eV at the valence-band top and 0.06 eV at the conduction-band bottom), under the conditions of growth that favour the defect most, with a chemical potential, counted from the element at 0 K, of 0.00 eV for Sn, in equilibrium with elemental Sn. These energies put the crystal 130 meV per atom above its competing phases of other formulas, so it is taken as level with them, which narrows the chemical potentials' range or fixes them.", "At a charge of −1 the defect can capture an electron from the conduction-band bottom, which frees 1.41 eV. Its luminescence isn't settled, since its levels aren't, so these numbers are only for information. The atoms then move, by 4.0 amu^½ Å in mass-weighted distance, and give 0.76 eV to phonons, so the emission peaks at 0.65 eV. Of that relaxation, 0.23 eV is the correction for the cell's size, mostly for the ions' polarisation beyond it. The motion and its forces are only those within the cell. By the forces that set off that motion, the phonons' mean energy is 45 meV, and so the Huang–Rhys factor is 17. That makes the band 0.44 eV wide at half its height in the cold, and 0.52 eV at 300 K. The two states' parabolas cross 0.14 eV up, which is the classical barrier to capture without light. Any error in HSE06's gap passes into these energies. This capture is at the level (−1/−2), 0.67 eV above the valence-band top and 1.41 eV below the conduction-band bottom. That isn't among the levels above, since the state at a charge of −1 misses being stable by 0.14 eV where it comes nearest. In that state the hole traps itself. 39% of its orbital is on one Sn, with 29% in all on three O nearby. The Sn's 3 bonds to O, of 2.13 to 2.18 Å, shorten by 0.08 Å. The Sn moves 0.19 Å relative to those neighbours.", "At a charge of +4, +2, +1 and 0 at least one starting structure didn't settle, or rearranged the whole cell, and is left out. At a charge of 0 or above, the vacancy's holes can bond the anions around it in many ways. So further starting structures brought those anions together, or moved one towards the empty site. The most promising new structures, if any, were also relaxed in r²SCAN+rVV10, and count where it finds them clearly lower. A still lower one isn't ruled out.", "These further numbers aren't settled. A state at a charge of +2 isn't counted, since the whole cell rearranged. If it is counted, then by r²SCAN+rVV10's own states, at +3, +2, 0, −1 and −2, without the trapped one, (+2/0) lies 0.68 eV above the valence-band top.", "The remaining notes are on the crystal's structure and ground state.", "Another structure of this formula, a measured one (COD 1100021) in space group P4/nmm, lies 91 meV per atom below the crystal."], "on_the_method": {"known_error": "This sort of defect wasn't checked systematically, but donors' levels deeper than 0.1 eV were 0.4 eV from measured ones on average, and anion vacancies' 0.6 eV; formation energies were 0.5 eV off for Schottky and Frenkel pairs, nearly all in halides, and a like calculation of neutral oxygen vacancies was 0.8 eV off."}}, "run_times": {"this_property": ["Our DFT code, r²SCAN single point, 2 runs (4 atoms): 3 s (120 k-points) and 7 s (490 k-points) on 4 vCPUs (Intel Xeon 6975P-C).", "Our DFT code, r²SCAN single point with band energies, 3 runs (4 atoms, 120 k-points): from 3 s (bands at 20 k-points) to 8 s (bands at 151 k-points) on 4 vCPUs, summing to 15 s.", "Our DFT code, HSE06 single point with band energies (4 atoms, 120 k-points, bands at 5 k-points): 32 s on 16 vCPUs (AMD EPYC).", "Our DFT code, r²SCAN single point with band energies (4 atoms, 315 k-points, bands at 4 k-points): 5 s on 4 vCPUs (AMD EPYC).", "Our DFT code, r²SCAN DFPT Γ-point phonons, permittivity and Born charges with their ground state (4 atoms, 180 k-points, further k-points of its own for the field's response): 30 s on 4 vCPUs (Intel Xeon 6975P-C).", "pydefect, finite-size charge corrections, 28 runs: 2 to 4 s each on 4 vCPUs, summing to 70 s.", "Its runs, timed or not, include those on the perfect crystal, and any on an element, but not those behind its hull of competing phases."]}}